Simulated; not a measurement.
{"formula": "Sc2Mn3Ni", "space_group": "C2/m", "property": "magnetocrystalline anisotropy and orbital moments", "method": {"name": "r²SCAN with spin–orbit coupling, in the projected form, by second variation, summed by tetrahedra, without the spins' canting", "program": "dft", "known_error": "On 20 ferromagnetic metals in our tests, given their measured structures and orders, it had the measured easy direction for 16 and the anisotropy constant within a factor of two for 10, but another order can reverse its sign. r²SCAN has no unique form for spins that can tilt. On 60 random magnets with small cells, in the DFT code but with smearing, older PAW data and coarser k-meshes, the spin–orbit part in its multicollinear form, which we trust less, differed from the projected form's by a median of 21%, and had the other sign for 6."}, "notes": ["The anisotropy is for 0 K, and includes the dipolar energy. We haven't tested the orbital moments against measurements.", "The remaining notes are on the crystal's structure and ground state.", "A non-collinear magnetic order, of which none was calculated, may be lower.", "r²SCAN can give a metal moments that are too large, or that the real one lacks, and can choose the wrong order.", "r²SCAN's large moments on Mn made several metals' volumes over 5% too large in our tests."], "caution": "The crystal's structure or ground state is in some doubt; see the notes after the results.", "structure": {"cell": {"a": 8.989, "b": 5.065, "c": 5.122, "beta": 124.77}, "sites": [["Sc", "4i", 0.375, 0, 0.6223], ["Mn", "2a", 0, 0, 0], ["Mn", "4e", 0.25, 0.25, 0], ["Ni", "2c", 0, 0, 0.5]], "relaxed_in": "r²SCAN", "starting_structure": "a calculated one from the Alexandria database"}, "values": {"anisotropy_constant_MJ_per_m3": 0.33, "anisotropy_energy_meV_per_magnetic_atom": 0.066, "easy_axis": "[1 0 −0.10]", "hard_axis": "[0.35 0 1]", "direction_is_clear_of_the_k_point_error": true, "orbital_moments_μB": {"spins along [1 0 −0.10]": {"Mn1": 0.013, "Mn2": 0.014, "Ni": 0.01}, "spins along b": {"Mn1": 0.011, "Mn2": 0.013, "Ni": 0.01}}}, "ground_state": {"method": "r²SCAN", "program": "dft", "energy_above_hull_meV_per_atom": 20, "magnetic_order": "antiferromagnetic"}, "notes_on_the_results": {"notes": ["In the calculated order, spins are opposed in all of the Mn2–Mn2 pairs at 2.53 Å and in half of the Mn1–Mn2 pairs at 2.58 Å. An element's sites are numbered as they come in the structure. The real crystal's pattern can be another.", "Spin–orbit coupling is added to the collinear state by second variation. In r²SCAN the spin moments within atomic spheres are Sc ±0.06, Mn1 ±3.36, Mn2 ±3.36, Ni ±0.19 μB.", "The easiest direction is [1 0 −0.10]. Spins along b cost 0.066 meV per magnetic atom more, and along [0.35 0 1], the hardest, 0.173. The barrier between the first two is K = 0.334 MJ/m³, to within about 0.010 from the k-points and how they are summed.", "In meV per magnetic atom, the energy along b less that along [1 0 −0.10] is made of +0.008 from spin–orbit coupling in second variation with smearing, +0.002 from removing the smearing and +0.056 from the dipolar fields between the atoms (without a sample's shape). Half the change in each element's spin–orbit energy is Sc −0.005, Mn +0.016, Ni −0.002. That splits what two elements cause together equally between them, and would add up to the first part if second order were exact.", "Orbital moments are means over a site's atoms, projected on orthogonalised (Löwdin) atomic orbitals, in second variation, and positive where parallel to the atom's spin.", "The dipolar part is summed over the spin density of the run without spin–orbit coupling. It leaves out each atom's field on itself, taking an atom to be all the points that lie nearest to it. With touching spheres as the atoms, it would be +0.057 meV per magnetic atom, in place of +0.056.", "In its projected form, r²SCAN sees the spin density only along the direction that is being tested, so a tilt of the spins away from that direction has no exchange field. Symmetry lets the spins cant when they lie along some of these directions. The projected form leaves out the energy of that canting, which can exceed the whole anisotropy, and reverse its sign.", "The finest k-mesh has 1,728 points. The directions' energies are summed on it by tetrahedra, which have no smearing but converge more slowly with the k-mesh. The density, the spin and orbital moments and the elements' shares have a Gaussian smearing of 0.1 eV. The PAW data and the cutoff, of 528 eV, are the defaults of the DFT code.", "The remaining notes are on the crystal's structure and ground state.", "In its magnetic order, a distortion shifts atoms by up to 0.08 Å, which is averaged out in the structure that is given."]}, "run_times": {"this_property": ["r²SCAN single point (12 atoms, 216 k-points, spin-polarised): 28 s on 8 vCPUs (Intel Xeon).", "NumPy and SciPy, dipolar sum over the spin density: 3 s on 8 vCPUs (Intel Xeon).", "r²SCAN single point with force-theorem magnetic anisotropy, continued from the converged state (12 atoms, 216 k-points, 1,728-point k-mesh for the non-self-consistent bands, spin-polarised): 7.7 min on 8 vCPUs (Intel Xeon).", "Together these used 66 vCPU-minutes."]}}